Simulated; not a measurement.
{"formula": "ZnSiN2", "space_group": "I-42d", "property": "orbital make-up of the electronic states", "method": {"name": "r²SCAN, with Löwdin's projections of the states", "program": "our DFT code", "known_error": "In our tests on 61 crystals, our DFT code and VASP agreed within 0.05 eV on a centre and 1 point on a share nine times in ten, but another choice of orbitals often changes a share by 10 to 60% of itself, and typically moves a centre by 0.1 eV, or by 0.3 for an early metal's d and 0.7 for a metal's p."}, "notes": ["Our DFT code projects the states on free atoms' orbitals, made orthogonal by Löwdin's method, and our own script averages over energy, so counts and shares are approximate.", "A shell's centre is the mean energy of the middle 80% of its filled states, over all its element's atoms, and its marks are the means around their 10% and 90% points. Its count includes its share of the bonds, so a formally empty shell has one too.", "What a shell has below the lowest energy that is counted, as in the 2s bands of N, O and F, is left out, so its count can be short.", "In our tests against measurement (in arXiv:1505.05245 and arXiv:2007.11150), r²SCAN put the d states of Zn and Cd 1.6 to 3.2 eV too high.", "Energies are from the valence-band top, and states are counted down to −12 eV, or −17 for Zn 3d. A shell may have gaps between its marks, so its centre is a mean and needn't be a level. Weight in a distant band can pull a mark far out, and the centre too.", "The shares of the highest filled and the lowest empty state are means over any states that are degenerate with them. Those within 0.3 eV can differ, since a flatter band nearby can outweigh that state.", "The remaining notes are on the crystal's structure and ground state.", "The gap in r²SCAN is typically 20 to 30% too narrow, by our tests."], "caution": "Some of these results are doubtful; see the notes after them.", "structure": {"cell": {"a": 4.441, "c": 8.299}, "sites": [["Zn", "4a", 0, 0, 0], ["Si", "4b", 0, 0, 0.5], ["N", "8d", 0.3062, 0.25, 0.125]], "relaxed_in": "r²SCAN", "starting_structure": "a calculated one from the Alexandria database"}, "values": {"filled_shells": {"Zn 3d": {"electrons_per_atom": 10.0, "centre_eV": -5.1, "lower_mark_eV": -6.1, "upper_mark_eV": -3.2}, "Si 3p": {"electrons_per_atom": 1.1, "centre_eV": -4.77, "lower_mark_eV": -7.1, "upper_mark_eV": -2.0}, "N 2p": {"electrons_per_atom": 4.7, "centre_eV": -3.15, "lower_mark_eV": -6.8, "upper_mark_eV": -0.4}}, "shares_within_0.3_eV_of_the_valence_band_top_percent": {"N 2p": 82, "Zn 3d": 11, "Si 3p": 2, "the rest": 5}, "shares_within_0.3_eV_of_the_conduction_band_bottom_percent": {"Si 3p": 19, "N 2p": 5, "Zn 3d": 1, "the rest": 75}, "shares_of_the_highest_filled_state_percent": {"N 2p": 84, "Zn 3d": 11, "Si 3p": 1, "the rest": 4}, "shares_of_the_lowest_empty_state_percent": {"N 2p": 3, "the rest": 97}}, "ground_state": {"method": "r²SCAN", "program": "our DFT code", "energy_above_hull_meV_per_atom": 7, "magnetic_order": "none"}, "notes_on_the_results": {"notes": ["The rest of the states lies in shells that aren't named, such as most elements' outer s, or in no orbital, as between the atoms. At the conduction-band bottom it is so large that the named shells are a poor description. Most metals' empty p shells aren't projected on, so their neighbours' counts and shares take in part of that weight.", "The remaining notes are on the crystal's structure and ground state.", "The crystal lies 7 meV per atom above another structure of this formula, one from the Materials Project in space group Pna2_1."]}, "run_times": {"this_property": ["Our DFT code, r²SCAN single point with density of states (8 atoms, 7×7×7 k-mesh, 14×14×14 k-mesh for the density of states): 21 s on 4 vCPUs (AMD EPYC)."]}}